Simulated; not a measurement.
{"formula": "Lu2MnSe4", "space_group": "Fd-3m", "property": "magnetocrystalline anisotropy and orbital moments", "method": {"name": "r²SCAN with spin–orbit coupling, in the projected form, by second variation", "program": "dft", "known_error": "On insulators with first-row d³ or high-spin d⁵ ions in our tests, it missed the measured anisotropy by up to 0.35 meV per magnetic atom. On eight of those in the DFT code, second variation missed by up to 0.13 meV, which was half of that crystal's measured value, and gave the wrong sign for one with a tiny anisotropy. r²SCAN has no unique form for spins that can tilt. On 60 random magnets with small cells, in the DFT code but with older PAW data and coarser k-meshes, the spin–orbit part in its multicollinear form, which we trust less, differed from the projected form's by a median of 21%, and had the other sign for 6. In the projected form, second variation came within 10% of self-consistent runs for 56 of the 58 of those that had both."}, "notes": ["In the calculated order, spins are opposed in half of the Mn–Mn pairs at 4.91 Å. The real crystal's pattern can be another.", "The anisotropy is for 0 K, and includes the dipolar energy. We haven't tested the orbital moments against measurements.", "The remaining notes are on the crystal's structure and ground state.", "Without a U, the gap in r²SCAN+rVV10 of a compound with moments on an open d shell can be several times too narrow.", "r²SCAN+rVV10 can choose the wrong magnetic order, or give one to a crystal that really has none."], "values": {"anisotropy_constant_MJ_per_m3": 0.017, "anisotropy_energy_meV_per_magnetic_atom": 0.02, "easy_axis": "[110]", "hard_axis": "c", "direction_is_clear_of_the_known_error": false, "orbital_moments_μB": {"spins along [110]": {"Mn": 0.01}, "spins along [1 −1 0]": {"Mn": 0.01}}}, "structure": {"origin_choice": 2, "cell": {"a": 11.35}, "sites": [["Lu", "16c", 0, 0, 0], ["Mn", "8b", 0.375, 0.375, 0.375], ["Se", "32e", 0.2457, 0.2457, 0.2457]], "relaxed_in": "r²SCAN+rVV10", "starting_structure": "a calculated one from the Materials Project"}, "ground_state": {"method": "r²SCAN+rVV10", "program": "dft", "energy_above_hull_meV_per_atom": 9, "magnetic_order": "antiferromagnetic"}, "notes_on_the_results": {"notes": ["Spin–orbit coupling is added to the collinear state by second variation. In r²SCAN the spin moments within atomic spheres are Mn ±4.33 μB. Without spin–orbit coupling, and on a rough k-mesh, the gap is about 1.6 eV.", "The easiest direction comes out as [110]. Spins along [1 −1 0] cost 0.0198 meV per magnetic atom more, and along c, the hardest, 0.0578. The barrier between the first two is K = 0.0173 MJ/m³, to within about 0.0002 from the k-points and their smearing. K is less than semilocal functionals usually miss by in an insulator, so which direction is easier isn't settled. The order has less symmetry than the crystal, and this is for the domain whose spins are reversed by the shortest step along [011] and kept by that along [110].", "In meV per magnetic atom, the energy along [1 −1 0] less that along [110] is made of −0.0153 from spin–orbit coupling in second variation and +0.0351 from the dipolar fields between the atoms (without a sample's shape). Half the change in each element's spin–orbit energy is Lu −0.0080, Mn −0.0002, Se −0.0066. That splits what two elements cause together equally between them, and would add up to the first part if second order were exact.", "Orbital moments are means over a site's atoms, projected on orthogonalised (Löwdin) atomic orbitals, in second variation, and positive where parallel to the atom's spin.", "The dipolar part is summed over the spin density of the run without spin–orbit coupling. It leaves out each atom's field on itself, taking an atom to be all the points that lie nearest to it.", "In its projected form, r²SCAN sees the spin density only along the direction that is being tested, so a tilt of the spins away from that direction has no exchange field.", "The finest k-mesh has 144 points, with a smearing of 0.05 eV. The directions are compared by their free energies at that smearing. The PAW data and the cutoff, of 528 eV, are the defaults of the DFT code."]}, "run_times": {"this_property": ["r²SCAN single point (28 atoms, 18 k-points, spin-polarised): 19 s on 16 vCPUs (Intel Xeon).", "NumPy and SciPy, dipolar sum over the spin density: 16 s on 16 vCPUs (Intel Xeon).", "r²SCAN single point with force-theorem magnetic anisotropy, continued from the converged state, 2 runs (28 atoms, 18 k-points, spin-polarised): 1.9 min and 6.5 min (144-point k-mesh for the non-self-consistent bands) on 16 vCPUs (Intel Xeon).", "Together these used 2.4 vCPU-hours."]}}